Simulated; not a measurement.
{"formula": "NaVO2F2", "space_group": "P2_1", "property": "Bader charges", "method": {"name": "r²SCAN, with Bader's analysis of the density", "program": "our DFT code", "known_error": "In our tests on over 100 crystals, our DFT code's and VASP's mean charges of an element differed by 0.01 e in the median, and by about 0.3 e at most, in perchlorates, where our DFT code's match a calculation with all the electrons."}, "notes": ["Sites are numbered by element in the order of the structure's list, and are given only where an element's atoms differ by 0.05 e or more.", "A Bader charge is not an oxidation state: in a salt it's usually smaller, and in an alloy it also counts how the atoms share the space.", "Our own script averages the atoms' charges, and gives any maximum of the density on a bond between two like atoms of a non-metal or metalloid to those atoms.", "The remaining notes are on the crystal's structure and ground state.", "In a chromate or an alkali metal's vanadate, the gap in r²SCAN can be too wide, as four were by 15 to 23% in our tests."], "structure": {"cell": {"a": 6.38, "b": 3.532, "c": 7.151, "beta": 109.55}, "sites": [["Na", "2a", 0.1294, 0, 0.2143], ["V", "2a", 0.3638, 0.0394, 0.7854], ["O", "2a", 0.2162, 0.0427, 0.5582], ["O", "2a", 0.4065, 0.5116, 0.8598], ["F", "2a", 0.1237, 0.9988, 0.8873], ["F", "2a", 0.3587, 0.4985, 0.2423]], "relaxed_in": "r²SCAN", "starting_structure": "a measured one from the Crystallography Open Database"}, "values": {"mean_charges_e": {"Na": 0.91, "V": 2.38, "O": -0.91, "F": -0.73}, "charges_of_unlike_sites_e": {"O1": -0.77, "O2": -1.05}, "mean_basin_volumes_Å3": {"Na": 8.2, "V": 6.5, "O": 15.7, "F": 14.8}}, "ground_state": {"method": "r²SCAN", "program": "our DFT code", "energy_above_hull_meV_per_atom": 0, "magnetic_order": "none"}, "run_times": {"this_property": ["Our DFT code, r²SCAN single point with Bader charges (12 atoms, 270 k-points): 42 s on 4 vCPUs (AMD EPYC)."]}}